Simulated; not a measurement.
{"formula": "NbC", "space_group": "Fm-3m", "property": "the optical frequencies, with the atoms that move in each", "method": {"name": "lattice dynamics at Γ, starting from the crystal as relaxed in vdW-DF-cx", "program": "VASP 6.6.1", "run_in": "vdW-DF-cx", "as_run": ["VASP calculated the vibrations at Γ from displacements in vdW-DF-cx, for the relaxed crystal."], "in_general": "The harmonic frequencies at the zone centre of the primitive cell are calculated in the ground state's own method and magnetic order, for a metal or an insulator. They leave out the longitudinal shift, anharmonicity and the rest of the zone, so they can't show that a crystal is stable. Against 15 or more crystals' measurements, r²SCAN's and HSE06's highest frequency was typically 2 or 3% off, more if soft. Our DFT code gives the force constants, or VASP the forces on displaced atoms, from which our own scripts take them. The scripts impose the crystal's symmetry and the acoustic sum rule, and find the modes."}, "notes": ["VASP calculated the vibrations at Γ from displacements in vdW-DF-cx, for the relaxed crystal."], "structure": {"cell": {"a": 4.461}, "sites": [["Nb", "4a", 0, 0, 0], ["C", "4b", 0.5, 0.5, 0.5]], "relaxed_in": "vdW-DF-cx", "starting_structure": "a measured one from the Crystallography Open Database"}, "values": {"lowest_optical_vibration_at_Γ_in_cm⁻¹": 539, "highest_vibration_at_Γ_without_the_longitudinal_shift_in_cm⁻¹": 539}, "notes_on_the_results": {"notes": ["Optical vibrations at Γ in cm⁻¹: 539 (×3). Its kinetic energy is 89% C and 11% Nb.", "Each element's frequency in cm⁻¹, if one of its atoms moved in every primitive cell, all in step, with the other atoms held, as a root mean square over sites and directions: Nb 183 and C 508. That leaves out the forces between an atom and its own copies, the nearest 3.2 Å away, so an atom that moved alone could be far faster. The root mean square of all the frequencies at Γ, with the three acoustic ones as zero, is 381 cm⁻¹."]}, "run_times": {"this_calculation": ["VASP, vdW-DF-cx forces in one displaced cell for Γ phonons, 2 runs (2 atoms, 21×21×21 k-mesh): 50 to 65 s each on 16 vCPUs (AMD EPYC)."]}}